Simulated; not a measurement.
{"material": "amorphous In₀.₈Hf₀.₂O₁.₆ on GaN", "family": "amorphous insulators on GaN and silicon carbide", "design": {"channel": "GaN", "host": "In", "guest": "Hf", "share": 0.2, "nitrogen": 0}, "what": "one periodic stack of amorphous In₀.₈Hf₀.₂O₁.₆ and GaN(0001), with two interfaces", "formula": "Ga120Hf9In36H18N120O81", "method": "Quenched from the melt with the learned potential PET-MAD, and partly relaxed in r²SCAN with the channel's inner planes held. The barriers use this stack's line-up, HSE06 edges for the channel, and dielectric-dependent PBE0 edges for the vibrating glass. The channel is two mirrored halves, whose backs are capped with hydrogen and face each other across a gap.", "check_against_measurements": {"summary": "Barriers for holes were compared with 18 photoemission values from three groups, mostly of simple oxides on GaN. A change of insulator within one group's values was 0.63 eV off, against 1.03 eV for predicting no change, but among the metal oxides alone it was hardly better than predicting no change. Barriers for electrons failed the same check (1.6 eV off, no better than no change), and oxynitrides, the interface's own dipole and the other properties are unchecked.", "properties": {"barrier for holes": {"bar": "missed, with an error in a change of 0.63 eV, where 0.5 was allowed and predicting no change gives 1.03", "least_change_taken_as_resolved": "0.65 eV"}}, "failed": {"barrier for electrons": "an error in a change of 1.63 eV, against a bar of 0.50 and 1.60 for predicting no change"}}, "known_limit": "Against 12 measured cases on GaN and SiC, ten of this method's conduction edges were within about 0.8 eV, as often high as low. MgO's was about 3 eV too low, and that of an oxide of Al and Ti 1.5 eV too high. So a change in the barrier for electrons between insulators was no better than predicting none.", "caveats": ["By our own rule, a cell is partly crystallised if its cations' strongest Bragg peak is over half a perfect crystal's. Glassy ones have 0.15 to 0.4 of it, and some lie between.", "The hybrid's gaps of these glasses can miss those of real films by about 2 eV either way. Silica's is 9.9 eV against a measured 8.9 (Afanas'ev and Stesmans, 2000), and MgO's barriers on GaN are 2.3 eV for holes and 0.1 for electrons, against a measured 1.2 and 2.8 (Supardan and colleagues, 2019)."], "quench_ps": 13.8, "partly_crystallised": false, "strongest_bragg_peak_of_the_cations": 0.338, "barriers_ev": {"electrons": -0.909, "holes": 0.943}, "r2scan_gap_at_one_k_point_ev": 1.878, "largest_force_left_ev_angstrom": 0.105, "structure_from_learned_potential": {"lattice_angstrom": [[9.567, 5.524, 0.0], [-9.567, 5.524, 0.0], [0.0, 0.0, 47.233]], "sites_fractional": [["Ga", 0.0011, 0.4996, 0.5952], ["Ga", 0.1696, 0.8331, 0.5947], ["Ga", 0.9975, 0.9981, 0.5946], ["Ga", 0.1557, 0.3266, 0.5932], ["Ga", 0.3354, 0.6657, 0.5957], ["Ga", 0.3333, 0.1641, 0.5926], ["Ga", 0.4991, 0.4975, 0.5941], ["Ga", 0.6674, 0.8295, 0.5942], ["Ga", 0.5034, 0.9986, 0.5943], ["Ga", 0.6637, 0.333, 0.5947], ["Ga", 0.8348, 0.6637, 0.5941], ["Ga", 0.8277, 0.1684, 0.5913], ["N", 0.1691, 0.6662, 0.5815], ["N", 0.3355, 0.9978, 0.5807], ["N", 0.1639, 0.163, 0.5803], ["N", 0.3285, 0.4957, 0.5818], ["N", 0.5006, 0.8303, 0.5806], ["N", 0.4971, 0.3323, 0.5798], ["N", 0.6667, 0.6631, 0.5806], ["N", 0.8316, 0.9987, 0.5805], ["N", 0.6608, 0.1661, 0.5794], ["N", 0.835, 0.4984, 0.5806], ["N", 0.0021, 0.8337, 0.5812], ["N", 0.9974, 0.3345, 0.5793], ["Ga", 0.1671, 0.6663, 0.5398], ["Ga", 0.3338, 0.9995, 0.5393], ["Ga", 0.166, 0.1659, 0.5391], ["Ga", 0.3328, 0.4999, 0.5398], ["Ga", 0.5, 0.8328, 0.5394], ["Ga", 0.5001, 0.3335, 0.539], ["Ga", 0.6667, 0.6661, 0.5393], ["Ga", 0.8331, 0.9994, 0.5391], ["Ga", 0.6651, 0.1665, 0.5387], ["Ga", 0.8338, 0.4996, 0.5395], ["Ga", 0.0006, 0.8336, 0.5396], ["Ga", 0.0001, 0.3343, 0.5386], ["N", 0.0, 0.5, 0.5255], ["N", 0.1667, 0.8333, 0.5255], ["N", 0.0, 0.0, 0.5255], ["N", 0.1667, 0.3333, 0.5255], ["N", 0.3333, 0.6667, 0.5255], ["N", 0.3333, 0.1667, 0.5255], ["N", 0.5, 0.5, 0.5255], ["N", 0.6667, 0.8333, 0.5255], ["N", 0.5, 0.0, 0.5255], ["N", 0.6667, 0.3333, 0.5255], ["N", 0.8333, 0.6667, 0.5255], ["N", 0.8333, 0.1667, 0.5255], ["Ga", 0.0, 0.5, 0.4841], ["Ga", 0.1667, 0.8333, 0.4841], ["Ga", 0.0, 0.0, 0.4841], ["Ga", 0.1667, 0.3333, 0.4841], ["Ga", 0.3333, 0.6667, 0.4841], ["Ga", 0.3333, 0.1667, 0.4841], ["Ga", 0.5, 0.5, 0.4841], ["Ga", 0.6667, 0.8333, 0.4841], ["Ga", 0.5, 0.0, 0.4841], ["Ga", 0.6667, 0.3333, 0.4841], ["Ga", 0.8333, 0.6667, 0.4841], ["Ga", 0.8333, 0.1667, 0.4841], ["N", 0.1667, 0.6667, 0.4705], ["N", 0.3333, 1.0, 0.4705], ["N", 0.1667, 0.1667, 0.4705], ["N", 0.3333, 0.5, 0.4705], ["N", 0.5, 0.8333, 0.4705], ["N", 0.5, 0.3333, 0.4705], ["N", 0.6667, 0.6667, 0.4705], ["N", 0.8333, 1.0, 0.4705], ["N", 0.6667, 0.1667, 0.4705], ["N", 0.8333, 0.5, 0.4705], ["N", 0.0, 0.8333, 0.4705], ["N", 1.0, 0.3333, 0.4705], ["Ga", 0.1667, 0.6667, 0.4291], ["Ga", 0.3333, 1.0, 0.4291], ["Ga", 0.1667, 0.1667, 0.4291], ["Ga", 0.3333, 0.5, 0.4291], ["Ga", 0.5, 0.8333, 0.4291], ["Ga", 0.5, 0.3333, 0.4291], ["Ga", 0.6667, 0.6667, 0.4291], ["Ga", 0.8333, 1.0, 0.4291], ["Ga", 0.6667, 0.1667, 0.4291], ["Ga", 0.8333, 0.5, 0.4291], ["Ga", 0.0, 0.8333, 0.4291], ["Ga", 1.0, 0.3333, 0.4291], ["N", 0.0, 0.5, 0.4155], ["N", 0.1667, 0.8333, 0.4155], ["N", 0.0, 0.0, 0.4155], ["N", 0.1667, 0.3333, 0.4155], ["N", 0.3333, 0.6667, 0.4155], ["N", 0.3333, 0.1667, 0.4155], ["N", 0.5, 0.5, 0.4155], ["N", 0.6667, 0.8333, 0.4155], ["N", 0.5, 0.0, 0.4155], ["N", 0.6667, 0.3333, 0.4155], ["N", 0.8333, 0.6667, 0.4155], ["N", 0.8333, 0.1667, 0.4155], ["Ga", 0.0, 0.5, 0.3741], ["Ga", 0.1667, 0.8333, 0.3741], ["Ga", 0.0, 0.0, 0.3741], ["Ga", 0.1667, 0.3333, 0.3741], ["Ga", 0.3333, 0.6667, 0.3741], ["Ga", 0.3333, 0.1667, 0.3741], ["Ga", 0.5, 0.5, 0.3741], ["Ga", 0.6667, 0.8333, 0.3741], ["Ga", 0.5, 0.0, 0.3741], ["Ga", 0.6667, 0.3333, 0.3741], ["Ga", 0.8333, 0.6667, 0.3741], ["Ga", 0.8333, 0.1667, 0.3741], ["N", 0.1667, 0.6667, 0.3605], ["N", 0.3333, 1.0, 0.3605], ["N", 0.1667, 0.1667, 0.3605], ["N", 0.3333, 0.5, 0.3605], ["N", 0.5, 0.8333, 0.3605], ["N", 0.5, 0.3333, 0.3605], ["N", 0.6667, 0.6667, 0.3605], ["N", 0.8333, 1.0, 0.3605], ["N", 0.6667, 0.1667, 0.3605], ["N", 0.8333, 0.5, 0.3605], ["N", 0.0, 0.8333, 0.3605], ["N", 1.0, 0.3333, 0.3605], ["H", 0.3333, 1.0, 0.3389], ["H", 0.1667, 0.1667, 0.3389], ["H", 0.3333, 0.5, 0.3389], ["H", 0.5, 0.8333, 0.3389], ["H", 0.6667, 0.6667, 0.3389], ["H", 0.6667, 0.1667, 0.3389], ["H", 0.8333, 0.5, 0.3389], ["H", 0.0, 0.8333, 0.3389], ["H", 1.0, 0.3333, 0.3389], ["Ga", 0.0007, 0.4984, 0.0001], ["Ga", 0.1689, 0.8312, 0.999], ["Ga", 0.9992, 0.9976, 0.0009], ["Ga", 0.1672, 0.3332, 0.0021], ["Ga", 0.3348, 0.6671, 0.9994], ["Ga", 0.3378, 0.1651, 0.0009], ["Ga", 0.5002, 0.4994, 0.9986], ["Ga", 0.6661, 0.8296, 0.0001], ["Ga", 0.5002, 0.999, 0.9981], ["Ga", 0.6664, 0.3311, 0.9993], ["Ga", 0.8298, 0.6606, 0.0007], ["Ga", 0.8346, 0.1664, 0.0003], ["N", 0.1678, 0.6651, 0.0133], ["N", 0.3344, 0.9966, 0.0134], ["N", 0.1683, 0.1648, 0.0137], ["N", 0.3353, 0.5015, 0.0135], ["N", 0.4995, 0.8335, 0.0131], ["N", 0.5023, 0.3343, 0.0135], ["N", 0.6662, 0.6643, 0.0141], ["N", 0.833, 0.9985, 0.0136], ["N", 0.665, 0.1644, 0.0131], ["N", 0.8329, 0.4957, 0.0137], ["N", 0.9999, 0.8295, 0.0131], ["N", 0.9997, 0.3317, 0.0144], ["Ga", 0.1671, 0.6666, 0.0546], ["Ga", 0.3337, 0.999, 0.0546], ["Ga", 0.1671, 0.1663, 0.055], ["Ga", 0.3346, 0.5011, 0.0547], ["Ga", 0.4998, 0.8337, 0.0544], ["Ga", 0.5009, 0.3343, 0.0546], ["Ga", 0.6665, 0.6663, 0.0548], ["Ga", 0.833, 0.9997, 0.0548], ["Ga", 0.6659, 0.1662, 0.0544], ["Ga", 0.8332, 0.4992, 0.0548], ["Ga", 0.0003, 0.8324, 0.0545], ["Ga", 0.9997, 0.3332, 0.0552], ["N", 0.0, 0.5, 0.0685], ["N", 0.1667, 0.8333, 0.0685], ["N", 0.0, 0.0, 0.0685], ["N", 0.1667, 0.3333, 0.0685], ["N", 0.3333, 0.6667, 0.0685], ["N", 0.3333, 0.1667, 0.0685], ["N", 0.5, 0.5, 0.0685], ["N", 0.6667, 0.8333, 0.0685], ["N", 0.5, 0.0, 0.0685], ["N", 0.6667, 0.3333, 0.0685], ["N", 0.8333, 0.6667, 0.0685], ["N", 0.8333, 0.1667, 0.0685], ["Ga", 0.0, 0.5, 0.11], ["Ga", 0.1667, 0.8333, 0.11], ["Ga", 0.0, 0.0, 0.11], ["Ga", 0.1667, 0.3333, 0.11], ["Ga", 0.3333, 0.6667, 0.11], ["Ga", 0.3333, 0.1667, 0.11], ["Ga", 0.5, 0.5, 0.11], ["Ga", 0.6667, 0.8333, 0.11], ["Ga", 0.5, 0.0, 0.11], ["Ga", 0.6667, 0.3333, 0.11], ["Ga", 0.8333, 0.6667, 0.11], ["Ga", 0.8333, 0.1667, 0.11], ["N", 0.1667, 0.6667, 0.1235], ["N", 0.3333, 1.0, 0.1235], ["N", 0.1667, 0.1667, 0.1235], ["N", 0.3333, 0.5, 0.1235], ["N", 0.5, 0.8333, 0.1235], ["N", 0.5, 0.3333, 0.1235], ["N", 0.6667, 0.6667, 0.1235], ["N", 0.8333, 1.0, 0.1235], ["N", 0.6667, 0.1667, 0.1235], ["N", 0.8333, 0.5, 0.1235], ["N", 0.0, 0.8333, 0.1235], ["N", 1.0, 0.3333, 0.1235], ["Ga", 0.1667, 0.6667, 0.165], ["Ga", 0.3333, 1.0, 0.165], ["Ga", 0.1667, 0.1667, 0.165], ["Ga", 0.3333, 0.5, 0.165], ["Ga", 0.5, 0.8333, 0.165], ["Ga", 0.5, 0.3333, 0.165], ["Ga", 0.6667, 0.6667, 0.165], ["Ga", 0.8333, 1.0, 0.165], ["Ga", 0.6667, 0.1667, 0.165], ["Ga", 0.8333, 0.5, 0.165], ["Ga", 0.0, 0.8333, 0.165], ["Ga", 1.0, 0.3333, 0.165], ["N", 0.0, 0.5, 0.1785], ["N", 0.1667, 0.8333, 0.1785], ["N", 0.0, 0.0, 0.1785], ["N", 0.1667, 0.3333, 0.1785], ["N", 0.3333, 0.6667, 0.1785], ["N", 0.3333, 0.1667, 0.1785], ["N", 0.5, 0.5, 0.1785], ["N", 0.6667, 0.8333, 0.1785], ["N", 0.5, 0.0, 0.1785], ["N", 0.6667, 0.3333, 0.1785], ["N", 0.8333, 0.6667, 0.1785], ["N", 0.8333, 0.1667, 0.1785], ["Ga", 0.0, 0.5, 0.2199], ["Ga", 0.1667, 0.8333, 0.2199], ["Ga", 0.0, 0.0, 0.2199], ["Ga", 0.1667, 0.3333, 0.2199], ["Ga", 0.3333, 0.6667, 0.2199], ["Ga", 0.3333, 0.1667, 0.2199], ["Ga", 0.5, 0.5, 0.2199], ["Ga", 0.6667, 0.8333, 0.2199], ["Ga", 0.5, 0.0, 0.2199], ["Ga", 0.6667, 0.3333, 0.2199], ["Ga", 0.8333, 0.6667, 0.2199], ["Ga", 0.8333, 0.1667, 0.2199], ["N", 0.1667, 0.6667, 0.2335], ["N", 0.3333, 1.0, 0.2335], ["N", 0.1667, 0.1667, 0.2335], ["N", 0.3333, 0.5, 0.2335], ["N", 0.5, 0.8333, 0.2335], ["N", 0.5, 0.3333, 0.2335], ["N", 0.6667, 0.6667, 0.2335], ["N", 0.8333, 1.0, 0.2335], ["N", 0.6667, 0.1667, 0.2335], ["N", 0.8333, 0.5, 0.2335], ["N", 0.0, 0.8333, 0.2335], ["N", 1.0, 0.3333, 0.2335], ["H", 0.3333, 1.0, 0.2551], ["H", 0.1667, 0.1667, 0.2551], ["H", 0.3333, 0.5, 0.2551], ["H", 0.5, 0.8333, 0.2551], ["H", 0.6667, 0.6667, 0.2551], ["H", 0.6667, 0.1667, 0.2551], ["H", 0.8333, 0.5, 0.2551], ["H", 0.0, 0.8333, 0.2551], ["H", 1.0, 0.3333, 0.2551], ["O", 0.713, 0.9784, 0.6836], ["In", 0.3034, 0.9588, 0.7214], ["O", 0.8606, 0.487, 0.7898], ["O", 0.5116, 0.8441, 0.9114], ["O", 0.5078, 0.5077, 0.9602], ["In", 0.6648, 0.4952, 0.9344], ["O", 0.5012, 0.0034, 0.8541], ["In", 0.1833, 0.1734, 0.945], ["O", 0.6612, 0.3211, 0.8431], ["O", 0.6552, 0.8239, 0.9618], ["In", 0.6225, 0.6565, 0.7682], ["O", 0.0395, 0.0384, 0.7902], ["O", 0.3329, 0.6673, 0.959], ["O", 0.8321, 0.6441, 0.8539], ["In", 0.4065, 0.5371, 0.819], ["In", 0.6557, 0.1124, 0.7075], ["In", 0.3635, 0.3437, 0.8828], ["O", 0.8306, 0.1693, 0.9615], ["O", 0.3582, 0.8472, 0.6819], ["In", 0.4072, 0.313, 0.7706], ["O", 0.3674, 0.1622, 0.8013], ["O", 0.6488, 0.185, 0.7914], ["In", 0.5201, 0.3355, 0.7083], ["In", 0.9872, 0.1533, 0.8823], ["O", 0.7861, 0.7011, 0.7376], ["O", 0.1209, 0.2884, 0.6323], ["Hf", 0.1687, 0.4936, 0.8756], ["In", 0.5595, 0.919, 0.7752], ["In", 0.494, 0.1624, 0.9319], ["O", 0.8445, 0.6718, 0.633], ["In", 0.1795, 0.6552, 0.6613], ["O", 0.1643, 0.1471, 0.9025], ["In", 0.3206, 0.826, 0.931], ["O", 0.8111, 0.9999, 0.9038], ["Hf", 0.751, 0.8518, 0.7115], ["O", 0.6012, 0.3372, 0.7474], ["O", 0.5661, 0.4873, 0.7966], ["O", 0.651, 0.3485, 0.6323], ["O", 0.4992, 0.1499, 0.6906], ["O", 0.486, 0.4952, 0.6336], ["O", 0.1914, 0.5269, 0.6953], ["O", 0.6229, 0.8212, 0.7426], ["O", 0.0407, 0.2032, 0.687], ["O", 0.3497, 0.68, 0.6356], ["O", 0.8245, 0.4743, 0.9059], ["O", 0.325, 0.996, 0.9088], ["In", 0.9866, 0.8165, 0.9433], ["In", 0.1665, 0.4862, 0.9385], ["Hf", 0.1923, 0.9902, 0.8796], ["O", 0.1053, 0.2846, 0.7413], ["In", 0.1973, 0.1711, 0.8228], ["O", 0.1872, 0.997, 0.686], ["In", 0.678, 0.6762, 0.8706], ["O", 0.8244, 0.1878, 0.6293], ["Hf", 0.519, 0.8344, 0.6579], ["O", 0.7714, 0.0072, 0.7906], ["O", 0.0088, 0.9972, 0.9615], ["O", 0.4144, 0.9334, 0.8016], ["O", 0.4677, 0.4869, 0.7402], ["O", 0.906, 0.4736, 0.7304], ["O", 0.3186, 0.5, 0.9069], ["O", 0.9756, 0.9936, 0.6348], ["In", 0.7499, 0.5285, 0.8178], ["In", 0.3352, 0.8156, 0.8371], ["O", 0.2972, 0.6189, 0.8446], ["O", 0.549, 0.6925, 0.6864], ["In", 0.5021, 0.6624, 0.934], ["O", 0.8132, 0.1999, 0.7412], ["O", 0.8354, 0.2751, 0.6835], ["O", 0.7096, 0.4943, 0.6879], ["O", 0.1704, 0.3318, 0.9632], ["Hf", 0.8986, 0.6335, 0.7142], ["O", 0.6673, 0.6607, 0.9126], ["In", 0.9739, 0.8566, 0.7642], ["O", 0.0107, 0.6616, 0.6797], ["In", 0.016, 0.8435, 0.6572], ["O", 0.0128, 0.5059, 0.6344], ["O", 0.8287, 0.6463, 0.9618], ["O", 0.0132, 0.3422, 0.9071], ["In", 0.9934, 0.6535, 0.8808], ["O", 0.5004, 0.3308, 0.9106], ["O", 0.1815, 0.8415, 0.6345], ["Hf", 0.7887, 0.3213, 0.8726], ["O", 0.6805, 0.1832, 0.9082], ["O", 0.081, 0.8049, 0.7353], ["O", 0.3474, 0.3447, 0.691], ["O", 0.3126, 0.1542, 0.7367], ["O", 0.2708, 0.3508, 0.7984], ["O", 0.0062, 0.4896, 0.9613], ["In", 0.3614, 0.0238, 0.6569], ["O", 0.1667, 0.8243, 0.9599], ["In", 0.8211, 0.4177, 0.6565], ["In", 0.9387, 0.1301, 0.7644], ["O", 0.5003, 0.9994, 0.9581], ["O", 0.9853, 0.4773, 0.8605], ["O", 0.3263, 0.1603, 0.8565], ["O", 0.0167, 0.8329, 0.9011], ["In", 0.3071, 0.3209, 0.6488], ["O", 0.1732, 0.6451, 0.9051], ["O", 0.8199, 0.7508, 0.7957], ["O", 0.5063, 0.9838, 0.6337], ["In", 0.0033, 0.3552, 0.7131], ["O", 0.4958, 0.5058, 0.8552], ["O", 0.1708, 0.8262, 0.8563], ["O", 0.8261, 0.1724, 0.8596], ["O", 0.6534, 0.8095, 0.6332], ["O", 0.0274, 0.0279, 0.8503], ["O", 0.3246, 0.1584, 0.6318], ["In", 0.8459, 0.336, 0.9369], ["O", 0.9366, 0.9868, 0.7321], ["O", 0.8439, 0.7807, 0.6846], ["O", 0.686, 0.8413, 0.8493], ["O", 0.6676, 0.3292, 0.9594], ["O", 0.4945, 0.9886, 0.7377], ["O", 0.3461, 0.1633, 0.9621], ["Hf", 0.7631, 0.3359, 0.7635], ["In", 0.6901, 0.9958, 0.9383], ["In", 0.6681, 0.6267, 0.657], ["O", 0.4947, 0.7093, 0.7926], ["In", 0.1494, 0.1458, 0.7137], ["O", 0.1761, 0.3256, 0.8602], ["In", 0.6503, 0.9763, 0.8755], ["Hf", 0.9284, 0.1321, 0.653], ["In", 0.854, 0.9265, 0.8208], ["In", 0.3696, 0.5356, 0.7096], ["Hf", 0.5112, 0.1381, 0.8213]]}, "structure_after_r2scan": {"lattice_angstrom": [[9.567, 5.524, 0.0], [-9.567, 5.524, 0.0], [0.0, 0.0, 47.233]], "sites_fractional": [["Ga", 0.0018, 0.5012, 0.5955], ["Ga", 0.17, 0.8346, 0.5948], ["Ga", 0.9994, 0.9991, 0.593], ["Ga", 0.1639, 0.3333, 0.5916], ["Ga", 0.3367, 0.6691, 0.5962], ["Ga", 0.3344, 0.1662, 0.592], ["Ga", 0.504, 0.5031, 0.593], ["Ga", 0.668, 0.8334, 0.5946], ["Ga", 0.5039, 0.0015, 0.5944], ["Ga", 0.6651, 0.3351, 0.5951], ["Ga", 0.8358, 0.6659, 0.5944], ["Ga", 0.8285, 0.1689, 0.5917], ["N", 0.1699, 0.6679, 0.5816], ["N", 0.3356, 0.9994, 0.5806], ["N", 0.166, 0.1661, 0.5798], ["N", 0.3337, 0.5018, 0.5812], ["N", 0.5015, 0.8334, 0.5809], ["N", 0.4991, 0.335, 0.5798], ["N", 0.6704, 0.6688, 0.5805], ["N", 0.8328, 0.0003, 0.5803], ["N", 0.6631, 0.1686, 0.5798], ["N", 0.8358, 0.5005, 0.5808], ["N", 0.003, 0.8342, 0.581], ["N", 0.9997, 0.3359, 0.5797], ["Ga", 0.1672, 0.6666, 0.5399], ["Ga", 0.3338, 0.9994, 0.5392], ["Ga", 0.1665, 0.1664, 0.5386], ["Ga", 0.3337, 0.5011, 0.5393], ["Ga", 0.5, 0.8332, 0.5396], ["Ga", 0.5006, 0.3338, 0.5389], ["Ga", 0.6676, 0.6673, 0.5392], ["Ga", 0.8328, 0.9996, 0.539], ["Ga", 0.6654, 0.1671, 0.5389], ["Ga", 0.8338, 0.4998, 0.5396], ["Ga", 0.0005, 0.8331, 0.5393], ["Ga", 0.9998, 0.3345, 0.5387], ["N", 0.0, 0.5, 0.5255], ["N", 0.1667, 0.8333, 0.5255], ["N", 0.0, 0.0, 0.5255], ["N", 0.1667, 0.3333, 0.5255], ["N", 0.3333, 0.6667, 0.5255], ["N", 0.3333, 0.1667, 0.5255], ["N", 0.5, 0.5, 0.5255], ["N", 0.6667, 0.8333, 0.5255], ["N", 0.5, 0.0, 0.5255], ["N", 0.6667, 0.3333, 0.5255], ["N", 0.8333, 0.6667, 0.5255], ["N", 0.8333, 0.1667, 0.5255], ["Ga", 0.0, 0.5, 0.4841], ["Ga", 0.1667, 0.8333, 0.4841], ["Ga", 0.0, 0.0, 0.4841], ["Ga", 0.1667, 0.3333, 0.4841], ["Ga", 0.3333, 0.6667, 0.4841], ["Ga", 0.3333, 0.1667, 0.4841], ["Ga", 0.5, 0.5, 0.4841], ["Ga", 0.6667, 0.8333, 0.4841], ["Ga", 0.5, 0.0, 0.4841], ["Ga", 0.6667, 0.3333, 0.4841], ["Ga", 0.8333, 0.6667, 0.4841], ["Ga", 0.8333, 0.1667, 0.4841], ["N", 0.1667, 0.6667, 0.4705], ["N", 0.3333, 1.0, 0.4705], ["N", 0.1667, 0.1667, 0.4705], ["N", 0.3333, 0.5, 0.4705], ["N", 0.5, 0.8333, 0.4705], ["N", 0.5, 0.3333, 0.4705], ["N", 0.6667, 0.6667, 0.4705], ["N", 0.8333, 1.0, 0.4705], ["N", 0.6667, 0.1667, 0.4705], ["N", 0.8333, 0.5, 0.4705], ["N", 0.0, 0.8333, 0.4705], ["N", 1.0, 0.3333, 0.4705], ["Ga", 0.1667, 0.6667, 0.4291], ["Ga", 0.3333, 1.0, 0.4291], ["Ga", 0.1667, 0.1667, 0.4291], ["Ga", 0.3333, 0.5, 0.4291], ["Ga", 0.5, 0.8333, 0.4291], ["Ga", 0.5, 0.3333, 0.4291], ["Ga", 0.6667, 0.6667, 0.4291], ["Ga", 0.8333, 1.0, 0.4291], ["Ga", 0.6667, 0.1667, 0.4291], ["Ga", 0.8333, 0.5, 0.4291], ["Ga", 0.0, 0.8333, 0.4291], ["Ga", 1.0, 0.3333, 0.4291], ["N", 0.0, 0.5, 0.4155], ["N", 0.1667, 0.8333, 0.4155], ["N", 0.0, 0.0, 0.4155], ["N", 0.1667, 0.3333, 0.4155], ["N", 0.3333, 0.6667, 0.4155], ["N", 0.3333, 0.1667, 0.4155], ["N", 0.5, 0.5, 0.4155], ["N", 0.6667, 0.8333, 0.4155], ["N", 0.5, 0.0, 0.4155], ["N", 0.6667, 0.3333, 0.4155], ["N", 0.8333, 0.6667, 0.4155], ["N", 0.8333, 0.1667, 0.4155], ["Ga", 0.0, 0.5, 0.3741], ["Ga", 0.1667, 0.8333, 0.3741], ["Ga", 0.0, 0.0, 0.3741], ["Ga", 0.1667, 0.3333, 0.3741], ["Ga", 0.3333, 0.6667, 0.3741], ["Ga", 0.3333, 0.1667, 0.3741], ["Ga", 0.5, 0.5, 0.3741], ["Ga", 0.6667, 0.8333, 0.3741], ["Ga", 0.5, 0.0, 0.3741], ["Ga", 0.6667, 0.3333, 0.3741], ["Ga", 0.8333, 0.6667, 0.3741], ["Ga", 0.8333, 0.1667, 0.3741], ["N", 0.1667, 0.6667, 0.3605], ["N", 0.3333, 1.0, 0.3605], ["N", 0.1667, 0.1667, 0.3605], ["N", 0.3333, 0.5, 0.3605], ["N", 0.5, 0.8333, 0.3605], ["N", 0.5, 0.3333, 0.3605], ["N", 0.6667, 0.6667, 0.3605], ["N", 0.8333, 1.0, 0.3605], ["N", 0.6667, 0.1667, 0.3605], ["N", 0.8333, 0.5, 0.3605], ["N", 0.0, 0.8333, 0.3605], ["N", 1.0, 0.3333, 0.3605], ["H", 0.3333, 1.0, 0.3389], ["H", 0.1667, 0.1667, 0.3389], ["H", 0.3333, 0.5, 0.3389], ["H", 0.5, 0.8333, 0.3389], ["H", 0.6667, 0.6667, 0.3389], ["H", 0.6667, 0.1667, 0.3389], ["H", 0.8333, 0.5, 0.3389], ["H", 0.0, 0.8333, 0.3389], ["H", 1.0, 0.3333, 0.3389], ["Ga", 0.9991, 0.499, 0.0003], ["Ga", 0.1674, 0.8318, 0.9992], ["Ga", 0.9982, 0.9986, 0.0011], ["Ga", 0.1663, 0.3344, 0.0022], ["Ga", 0.3336, 0.6681, 0.9997], ["Ga", 0.3365, 0.1659, 0.001], ["Ga", 0.499, 0.5002, 0.9989], ["Ga", 0.6648, 0.8304, 0.0003], ["Ga", 0.4988, 0.9999, 0.9983], ["Ga", 0.6651, 0.332, 0.9994], ["Ga", 0.8286, 0.6612, 0.0008], ["Ga", 0.8334, 0.1673, 0.0002], ["N", 0.1665, 0.6657, 0.0133], ["N", 0.3332, 0.9974, 0.0134], ["N", 0.1675, 0.1659, 0.0137], ["N", 0.3343, 0.5025, 0.0136], ["N", 0.4984, 0.8344, 0.0132], ["N", 0.5012, 0.3349, 0.0135], ["N", 0.6652, 0.6652, 0.0141], ["N", 0.832, 0.9994, 0.0135], ["N", 0.6641, 0.1653, 0.0131], ["N", 0.8317, 0.4963, 0.0137], ["N", 0.9989, 0.8304, 0.0131], ["N", 0.9986, 0.3324, 0.0143], ["Ga", 0.1669, 0.6666, 0.0547], ["Ga", 0.3337, 0.9993, 0.0547], ["Ga", 0.167, 0.1665, 0.0551], ["Ga", 0.3343, 0.5011, 0.0549], ["Ga", 0.4996, 0.8339, 0.0545], ["Ga", 0.5008, 0.3343, 0.0547], ["Ga", 0.6663, 0.6664, 0.055], ["Ga", 0.8329, 1.0, 0.0549], ["Ga", 0.6658, 0.1663, 0.0545], ["Ga", 0.8329, 0.4991, 0.0549], ["Ga", 0.0001, 0.8326, 0.0547], ["Ga", 0.9994, 0.3332, 0.0552], ["N", 0.0, 0.5, 0.0685], ["N", 0.1667, 0.8333, 0.0685], ["N", 0.0, 0.0, 0.0685], ["N", 0.1667, 0.3333, 0.0685], ["N", 0.3333, 0.6667, 0.0685], ["N", 0.3333, 0.1667, 0.0685], ["N", 0.5, 0.5, 0.0685], ["N", 0.6667, 0.8333, 0.0685], ["N", 0.5, 0.0, 0.0685], ["N", 0.6667, 0.3333, 0.0685], ["N", 0.8333, 0.6667, 0.0685], ["N", 0.8333, 0.1667, 0.0685], ["Ga", 0.0, 0.5, 0.11], ["Ga", 0.1667, 0.8333, 0.11], ["Ga", 0.0, 0.0, 0.11], ["Ga", 0.1667, 0.3333, 0.11], ["Ga", 0.3333, 0.6667, 0.11], ["Ga", 0.3333, 0.1667, 0.11], ["Ga", 0.5, 0.5, 0.11], ["Ga", 0.6667, 0.8333, 0.11], ["Ga", 0.5, 0.0, 0.11], ["Ga", 0.6667, 0.3333, 0.11], ["Ga", 0.8333, 0.6667, 0.11], ["Ga", 0.8333, 0.1667, 0.11], ["N", 0.1667, 0.6667, 0.1235], ["N", 0.3333, 1.0, 0.1235], ["N", 0.1667, 0.1667, 0.1235], ["N", 0.3333, 0.5, 0.1235], ["N", 0.5, 0.8333, 0.1235], ["N", 0.5, 0.3333, 0.1235], ["N", 0.6667, 0.6667, 0.1235], ["N", 0.8333, 1.0, 0.1235], ["N", 0.6667, 0.1667, 0.1235], ["N", 0.8333, 0.5, 0.1235], ["N", 0.0, 0.8333, 0.1235], ["N", 1.0, 0.3333, 0.1235], ["Ga", 0.1667, 0.6667, 0.165], ["Ga", 0.3333, 1.0, 0.165], ["Ga", 0.1667, 0.1667, 0.165], ["Ga", 0.3333, 0.5, 0.165], ["Ga", 0.5, 0.8333, 0.165], ["Ga", 0.5, 0.3333, 0.165], ["Ga", 0.6667, 0.6667, 0.165], ["Ga", 0.8333, 1.0, 0.165], ["Ga", 0.6667, 0.1667, 0.165], ["Ga", 0.8333, 0.5, 0.165], ["Ga", 0.0, 0.8333, 0.165], ["Ga", 1.0, 0.3333, 0.165], ["N", 0.0, 0.5, 0.1785], ["N", 0.1667, 0.8333, 0.1785], ["N", 0.0, 0.0, 0.1785], ["N", 0.1667, 0.3333, 0.1785], ["N", 0.3333, 0.6667, 0.1785], ["N", 0.3333, 0.1667, 0.1785], ["N", 0.5, 0.5, 0.1785], ["N", 0.6667, 0.8333, 0.1785], ["N", 0.5, 0.0, 0.1785], ["N", 0.6667, 0.3333, 0.1785], ["N", 0.8333, 0.6667, 0.1785], ["N", 0.8333, 0.1667, 0.1785], ["Ga", 0.0, 0.5, 0.2199], ["Ga", 0.1667, 0.8333, 0.2199], ["Ga", 0.0, 0.0, 0.2199], ["Ga", 0.1667, 0.3333, 0.2199], ["Ga", 0.3333, 0.6667, 0.2199], ["Ga", 0.3333, 0.1667, 0.2199], ["Ga", 0.5, 0.5, 0.2199], ["Ga", 0.6667, 0.8333, 0.2199], ["Ga", 0.5, 0.0, 0.2199], ["Ga", 0.6667, 0.3333, 0.2199], ["Ga", 0.8333, 0.6667, 0.2199], ["Ga", 0.8333, 0.1667, 0.2199], ["N", 0.1667, 0.6667, 0.2335], ["N", 0.3333, 1.0, 0.2335], ["N", 0.1667, 0.1667, 0.2335], ["N", 0.3333, 0.5, 0.2335], ["N", 0.5, 0.8333, 0.2335], ["N", 0.5, 0.3333, 0.2335], ["N", 0.6667, 0.6667, 0.2335], ["N", 0.8333, 1.0, 0.2335], ["N", 0.6667, 0.1667, 0.2335], ["N", 0.8333, 0.5, 0.2335], ["N", 0.0, 0.8333, 0.2335], ["N", 1.0, 0.3333, 0.2335], ["H", 0.3333, 1.0, 0.2551], ["H", 0.1667, 0.1667, 0.2551], ["H", 0.3333, 0.5, 0.2551], ["H", 0.5, 0.8333, 0.2551], ["H", 0.6667, 0.6667, 0.2551], ["H", 0.6667, 0.1667, 0.2551], ["H", 0.8333, 0.5, 0.2551], ["H", 0.0, 0.8333, 0.2551], ["H", 1.0, 0.3333, 0.2551], ["O", 0.6827, 0.9794, 0.6871], ["In", 0.2997, 0.9803, 0.7224], ["O", 0.8491, 0.491, 0.7922], ["O", 0.5056, 0.8459, 0.9114], ["O", 0.5038, 0.5083, 0.9604], ["In", 0.661, 0.4976, 0.9346], ["O", 0.4922, 0.0092, 0.8541], ["In", 0.1799, 0.1753, 0.945], ["O", 0.652, 0.3265, 0.8435], ["O", 0.6515, 0.825, 0.9619], ["In", 0.6174, 0.6744, 0.7689], ["O", 0.0346, 0.0548, 0.7909], ["O", 0.3291, 0.6691, 0.9592], ["O", 0.8238, 0.6502, 0.8549], ["In", 0.4028, 0.552, 0.8196], ["In", 0.6486, 0.1299, 0.708], ["In", 0.3605, 0.3513, 0.883], ["O", 0.8263, 0.1704, 0.9613], ["O", 0.3527, 0.8526, 0.6814], ["In", 0.3982, 0.3292, 0.771], ["O", 0.3605, 0.1792, 0.8016], ["O", 0.6333, 0.1893, 0.7917], ["In", 0.5173, 0.3533, 0.7093], ["In", 0.9809, 0.1581, 0.8829], ["O", 0.7801, 0.7151, 0.7379], ["O", 0.1492, 0.3117, 0.6317], ["Hf", 0.1631, 0.4996, 0.8758], ["In", 0.5554, 0.9395, 0.7761], ["In", 0.4898, 0.1653, 0.9321], ["O", 0.8431, 0.6742, 0.6335], ["In", 0.1761, 0.6622, 0.6611], ["O", 0.1605, 0.1531, 0.9025], ["In", 0.3168, 0.8288, 0.9312], ["O", 0.8033, 0.0029, 0.9037], ["Hf", 0.7461, 0.8691, 0.7123], ["O", 0.5935, 0.351, 0.7486], ["O", 0.5587, 0.5038, 0.797], ["O", 0.651, 0.3474, 0.6327], ["O", 0.486, 0.1613, 0.6917], ["O", 0.4998, 0.5108, 0.6324], ["O", 0.1812, 0.5336, 0.6956], ["O", 0.6213, 0.8399, 0.744], ["O", 0.0133, 0.1995, 0.6883], ["O", 0.3476, 0.6847, 0.6359], ["O", 0.82, 0.4776, 0.906], ["O", 0.3192, 0.999, 0.9089], ["In", 0.9835, 0.8182, 0.9435], ["In", 0.1624, 0.4883, 0.9388], ["Hf", 0.1875, 0.9961, 0.8799], ["O", 0.1007, 0.3015, 0.741], ["In", 0.1906, 0.1863, 0.8237], ["O", 0.1829, 0.0077, 0.686], ["In", 0.6735, 0.6889, 0.8716], ["O", 0.8283, 0.1773, 0.6301], ["Hf", 0.5178, 0.8458, 0.6589], ["O", 0.7681, 0.0247, 0.7915], ["O", 0.0073, 0.9991, 0.9617], ["O", 0.3998, 0.943, 0.8016], ["O", 0.4618, 0.5022, 0.7404], ["O", 0.9004, 0.4914, 0.7332], ["O", 0.3136, 0.5039, 0.907], ["O", 0.9903, 0.0029, 0.6331], ["In", 0.7377, 0.5377, 0.819], ["In", 0.3257, 0.8223, 0.8368], ["O", 0.2904, 0.6274, 0.8452], ["O", 0.5423, 0.6989, 0.687], ["In", 0.4968, 0.6638, 0.9346], ["O", 0.8074, 0.2143, 0.7425], ["O", 0.8191, 0.3022, 0.6864], ["O", 0.7035, 0.5134, 0.6887], ["O", 0.1672, 0.334, 0.9632], ["Hf", 0.8961, 0.6487, 0.7157], ["O", 0.6622, 0.6636, 0.9132], ["In", 0.9685, 0.8728, 0.765], ["O", 0.0013, 0.6649, 0.6801], ["In", 0.015, 0.8503, 0.6579], ["O", 0.0102, 0.5091, 0.6347], ["O", 0.8252, 0.6476, 0.9618], ["O", 0.0085, 0.3453, 0.9072], ["In", 0.9872, 0.6588, 0.8809], ["O", 0.4962, 0.3342, 0.9105], ["O", 0.1782, 0.8454, 0.6346], ["Hf", 0.782, 0.327, 0.8724], ["O", 0.6743, 0.1861, 0.9076], ["O", 0.0763, 0.821, 0.7359], ["O", 0.34, 0.3547, 0.691], ["O", 0.3025, 0.169, 0.7374], ["O", 0.2635, 0.3663, 0.799], ["O", 0.0012, 0.4899, 0.9614], ["In", 0.358, 0.028, 0.6574], ["O", 0.1635, 0.8252, 0.9599], ["In", 0.8205, 0.4462, 0.6575], ["In", 0.9361, 0.1474, 0.7652], ["O", 0.4966, 0.0013, 0.9581], ["O", 0.9795, 0.4818, 0.8606], ["O", 0.3225, 0.1652, 0.8563], ["O", 0.0112, 0.8389, 0.9012], ["In", 0.3357, 0.3355, 0.6484], ["O", 0.1673, 0.649, 0.9051], ["O", 0.8148, 0.765, 0.7962], ["O", 0.5038, 0.9908, 0.6337], ["In", 0.9906, 0.3671, 0.7136], ["O", 0.492, 0.5169, 0.8557], ["O", 0.1613, 0.8314, 0.8561], ["O", 0.8205, 0.1786, 0.8595], ["O", 0.6529, 0.8188, 0.6338], ["O", 0.0207, 0.0363, 0.8507], ["O", 0.3269, 0.1626, 0.6313], ["In", 0.841, 0.3371, 0.9368], ["O", 0.9317, 0.0017, 0.7332], ["O", 0.8435, 0.8033, 0.6846], ["O", 0.6783, 0.8502, 0.8495], ["O", 0.6637, 0.3305, 0.9593], ["O", 0.487, 0.0038, 0.7383], ["O", 0.3423, 0.1641, 0.9621], ["Hf", 0.7529, 0.3451, 0.765], ["In", 0.6841, 0.996, 0.9387], ["In", 0.6709, 0.6499, 0.6577], ["O", 0.4901, 0.7274, 0.7937], ["In", 0.1415, 0.1609, 0.7139], ["O", 0.1722, 0.332, 0.86], ["In", 0.6422, 0.9851, 0.876], ["Hf", 0.9706, 0.1603, 0.6488], ["In", 0.8475, 0.9407, 0.8214], ["In", 0.361, 0.5462, 0.7096], ["Hf", 0.4967, 0.1459, 0.8223]]}, "definitions": "The barrier for holes is the channel's valence edge less the insulator's, and that for electrons is the insulator's conduction edge less the channel's. By our own rule, the glass's valence edge passes over one filled level for every 20 anions, which in oxides usually puts it 0.2 to 0.7 eV under the highest, and with nitrogen can put it further. Its conduction edge passes over up to as many empty levels that are spread over fewer than ten atoms.", "run_times": ["r²SCAN and HSE06 on the channel's crystal (4 atoms): 11 s on 16 vCPUs (Intel Xeon).", "melt, quench and vibrations of the glass with PET-MAD, 6 runs (117 atoms): 931 to 2,139 s each on 4 vCPUs (AMD EPYC, Intel Xeon).", "r²SCAN relaxation of the glass in the DFT code, 6 runs (117 atoms): 132 to 347 s each on 16 vCPUs (AMD EPYC, Intel Xeon).", "levels of the glass in the DFT code, once with HSE06 and twice with dielectric-dependent PBE0, 6 runs (117 atoms): 385 to 1,039 s each on 16 vCPUs (AMD EPYC, Intel Xeon).", "melt and quench of the insulator on the channel with PET-MAD, 10 runs (294 atoms): 788 to 3,379 s each on 16 vCPUs (AMD EPYC, Intel Xeon).", "r²SCAN relaxation of the stack in the DFT code, 10 runs (384 atoms): 342 to 1,810 s each on 16 vCPUs (AMD EPYC, Intel Xeon)."]}